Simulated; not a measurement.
{"formula": "Nb4AuIn", "space_group": "Cmmm", "property": "orbital make-up of the electronic states", "method": {"name": "r²SCAN, with Löwdin's projections of the states", "program": "our DFT code", "known_error": "In our tests on 61 crystals, our DFT code and VASP agreed within 0.05 eV on a centre and 1 point on a share nine times in ten, but another choice of orbitals often changes a share by 10 to 60% of itself, and typically moves a centre by 0.1 eV, or by 0.3 for an early metal's d and 0.7 for a metal's p."}, "notes": ["Our DFT code projects the states on free atoms' orbitals, made orthogonal by Löwdin's method, and our own script averages over energy, so counts and shares are approximate.", "A shell's centre is the mean energy of the middle 80% of its filled states, over all its element's atoms, and its marks are the means around their 10% and 90% points. Its count includes its share of the bonds, so a formally empty shell has one too.", "Energies are from the Fermi level, and states are counted down to −12 eV, or −17 for Nb 4d, In 5s and In 5p. A shell may have gaps between its marks, so its centre is a mean and needn't be a level. Weight in a distant band can pull a mark far out, and the centre too.", "Densities of states are of both spins, and are converged to about 5%, except beside narrow peaks and in dips. Those at the Fermi level are averaged over about 0.1 eV, so beside a steep edge they take in its tail.", "The rest of the states lies in shells that aren't named, such as most elements' outer s, or in no orbital, as between the atoms. Most metals' empty p shells aren't projected on, so their neighbours' counts and shares take in part of that weight.", "These states are calculated without spin–orbit coupling, which would split Au 5d and In 5p."], "structure": {"cell": {"a": 3.527, "b": 14.024, "c": 4.454}, "sites": [["Nb", "4i", 0, 0.3316, 0], ["Nb", "4j", 0, 0.1701, 0.5], ["Au", "2a", 0, 0, 0], ["In", "2c", 0.5, 0, 0.5]], "relaxed_in": "r²SCAN", "starting_structure": "a calculated one from the Alexandria database"}, "values": {"filled_shells": {"Nb 4d": {"electrons_per_atom": 4.2, "centre_eV": -1.94, "lower_mark_eV": -4.0, "upper_mark_eV": -0.6}, "Au 5d": {"electrons_per_atom": 9.5, "centre_eV": -5.45, "lower_mark_eV": -6.1, "upper_mark_eV": -3.7}, "In 5s": {"electrons_per_atom": 1.1, "centre_eV": -6.45, "lower_mark_eV": -8.9, "upper_mark_eV": -1.7}, "In 5p": {"electrons_per_atom": 2.4, "centre_eV": -3.33, "lower_mark_eV": -6.7, "upper_mark_eV": -0.7}}, "states_at_the_fermi_level_per_eV_per_atom": 0.59, "mean_states_per_eV_per_atom_in_ranges_from_the_fermi_level": {"−1.5 to 0 eV": 0.87, "−0.3 to 0 eV": 0.59, "0 to 0.3 eV": 0.81, "0 to 1.5 eV": 0.63}, "shares_at_the_fermi_level_percent": {"Nb 4d": 75, "In 5p": 9, "Au 5d": 3, "In 5s": 1, "the rest": 12}, "states_at_the_fermi_level_per_eV_per_atom_of_its_element": {"Nb 4d": 0.66, "Au 5d": 0.12, "In 5s": 0.038, "In 5p": 0.31}}, "ground_state": {"method": "r²SCAN", "program": "our DFT code", "energy_above_hull_meV_per_atom": 0, "magnetic_order": "none"}, "notes_on_the_results": {"notes": ["Within 1.5 eV of the Fermi level the density of states, per eV and atom and averaged over about 0.1 eV, is highest (1.10) at the lower end of that range. Within 1.5 eV of the Fermi level it is lowest (0.40) at +0.80 eV."]}, "run_times": {"this_property": ["Our DFT code, r²SCAN single point with density of states (6 atoms, 800 k-points, 5,415-point k-mesh for the density of states): 26 s on 16 vCPUs (AMD EPYC)."]}}